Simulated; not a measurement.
{"step": "cyclo[CCCH2CHCHCHCHCH]* + O* → cyclo[CCCH2CHCCHCHCH]* + OH*", "face": "Rh(100)", "about": "Part of a network of reactions for the thermal atomic layer deposition of Rh on itself. The slab was cut from the crystal at rev-vdW-DF2's lattice (a = 3.811 Å), and is 7.6 Å thick, with its lowest 60% of atoms held. In rev-vdW-DF2 its surface energy is 14% above that of the lowest face that was tried, (111). In rev-vdW-DF2's tests of this slab with Cl, CO and an adatom, a finer k-mesh than the energies' moved an energy of adsorption by up to 0.01 eV (0.6%), a wider cell (where the site was the same) by 0.007 eV (0.4%), and more held layers by 0.02 eV (1.1%), where the percentages are of those energies' mean size.", "method": "Plane-wave PAW DFT in our DFT code. rev-vdW-DF2 made the structures and vibrations, from starts that learned potentials proposed, and r²SCAN+rVV10, optB88-vdW and RPBE are single points on those structures. optB88-vdW is close kin to rev-vdW-DF2, so their agreement shows little, and RPBE has no dispersion, so it binds large fragments too weakly. A star marks what is adsorbed. Each fragment is alone in its cell on a clean face, where a film that grows is crowded and rough. Energies are electronic, with no zero-point energy unless they say so. The slab is Rh80, with its lowest 48 atoms held, in a cell of 1.16 nm² by 25 Å, with a dipole correction. Its k-mesh is 2×2 shifted for structures and 3×3 for energies, which are extrapolated from a Gaussian smearing of 0.2 eV. Each energy had a search for lower electronic states. rev-vdW-DF2's also tested for a magnet, and the other methods have spin only where it found one. Wavenumbers are with the slab held still, so by the reduced mass the stretch of a bond to one of its atoms is too low, by up to about half where that atom is much the lighter. Reactants and products are each at their lowest found, and apart, from runs that aren't among those timed here. Atoms count as bonded within 1.22 times the sum of their covalent radii plus 0.1 Å, and hollows of different stacking aren't told apart.", "search": "The learned potential PET-MAD began 18 scans and 40 guesses with the bonds half made, and refined the lowest, which it also tried at 24 other places. Another learned potential climbed from 32 copies of the lowest tops. DFT tried 4 of the lowest paths, and a lower one may exist. Moves between sites and conformers are taken to be faster than the step. One calculator jumped between all these structures, which is the likely cause of any warning on its trajectory's energy.", "known_errors": ["Against 15 barriers of small molecules on Ru, Rh, Ir and NiAl, derived from measurements (three are those of functionals that match molecular beams, one of them RPBE), the mean absolute error was 0.41 eV (46% of the mean size) in rev-vdW-DF2, 0.50 (55%) in r²SCAN+rVV10, 0.35 (39%) in optB88-vdW and 0.16 (18%) in RPBE. On average rev-vdW-DF2 put the 7 from the gas 0.56 eV (77%) too low, the 5 splittings on the surface 0.29 eV (31%) too low and the 3 recombinations 0.28 eV (22%) too high. In rev-vdW-DF2, 29 differences between them of over 0.2 eV (0.87 on average) were 58% off, and 86% had the right sign. So rev-vdW-DF2 missed our pass mark (0.2 eV and 25%, with differences under 50% off and 85% right in sign). RPBE met it. Trends between faces are barely tested. No measured case had a halogen, a precursor or a large ligand, or was on Mo or a silicide.", "A random 162 steps were searched again on PET-MAD alone, about three times as hard and from another seed. In rev-vdW-DF2 its top was over 0.1 eV lower (about 14% of a typical barrier) in 24, and that much higher in 11. Only 10 of the lower ones were converged saddles that lead to the products, and those were at most 0.5 eV lower.", "As a test of the program alone, VASP made r²SCAN+rVV10 single points on the same structures for 1099 steps of smaller fragments without spin. Its barriers differed from our DFT code's by a mean 0.004 eV (0.6% of their mean size), and by at most 0.03."], "outcome": "The top is a saddle that was converged on DFT's forces, with a negative curvature along its mode. DFT relaxations from its two sides gave the structures before and after it. Those could stop at 0.05 eV/Å, so either may be a shelf and no true minimum.", "top_above_the_reactants_eV": {"rev-vdW-DF2": 1.36, "r²SCAN+rVV10": 1.43, "optB88-vdW": 1.43, "RPBE": 1.39, "range": "0.07 eV, 5% of their mean size (0.07 eV without RPBE)"}, "reaction_energy_eV": {"rev-vdW-DF2": 0.0, "r²SCAN+rVV10": -0.01, "optB88-vdW": 0.04, "RPBE": -0.06, "range": "0.10 eV, of values near zero (0.05 eV without RPBE)", "signs": "differ, but only by RPBE's"}, "rates": {"about": "By transition-state theory, at kT/h over the highest in free energy of the top and the two sides, with no tunnelling, diffusion or count of equivalent paths. Where two fragments meet, a constant is per site, and is to be multiplied by both coverages. The adsorbate's atoms vibrate harmonically on a rigid slab, with imaginary modes and those under 50 cm⁻¹ raised to that, which understates the entropy of what is loosely bound.", "°C": [200, 300, 400], "forward": {"rev-vdW-DF2_zero_point_change_to_the_top_eV": -0.15, "rev-vdW-DF2_prefactor_over_the_top_at_300_°C_per_s": "4.9e+12", "log10_rate_constant_per_s": {"rev-vdW-DF2": [-0.3, 2.0, 3.6], "r²SCAN+rVV10": [-1.1, 1.4, 3.1], "optB88-vdW": [-1.0, 1.4, 3.1], "RPBE": [-0.6, 1.7, 3.4], "range": [0.8, 0.6, 0.5], "range_without_RPBE": [0.8, 0.6, 0.5]}}, "backward": {"rev-vdW-DF2_zero_point_change_to_the_top_eV": -0.14, "rev-vdW-DF2_prefactor_over_the_top_at_300_°C_per_s": "7.3e+12", "log10_rate_constant_per_s": {"rev-vdW-DF2": [-0.2, 2.1, 3.7], "r²SCAN+rVV10": [-1.1, 1.4, 3.1], "optB88-vdW": [-0.5, 1.9, 3.6], "RPBE": [-1.2, 1.3, 3.1], "range": [1.0, 0.8, 0.6], "range_without_RPBE": [0.9, 0.7, 0.6]}}}, "in_rev-vdW-DF2": {"apart": {"cyclo[CCCH2CHCHCHCHCH]*": "C to 2 Rh (×2); C to 1 Rh (×5)", "O*": "O to 4 Rh", "cyclo[CCCH2CHCCHCHCH]*": "C to 2 Rh (×3); C to 1 Rh (×4)", "OH*": "O to 2 Rh"}, "along_the_path": {"before": {"eV_against_the_top_on_the_structures_mesh": -1.34, "parting_C8–H9_Å": 1.1, "forming_H9–O16_Å": 2.46, "bonded": "C to 2 Rh (×2); C to 1 Rh (×5); O to 3 Rh"}, "top": {"eV_against_the_top_on_the_structures_mesh": 0.0, "parting_C8–H9_Å": 1.45, "forming_H9–O16_Å": 1.25, "bonded": "C to 2 Rh (×3); C to 1 Rh (×4); O to 2 Rh"}, "after": {"eV_against_the_top_on_the_structures_mesh": -1.11, "parting_C8–H9_Å": 3.38, "forming_H9–O16_Å": 0.98, "bonded": "C to 2 Rh (×3); C to 1 Rh (×4); O to 3 Rh"}}, "at_the_top": {"bonds_to_the_slab_Å": {"C1–Rh(s)": [2.05, 2.11], "C2–Rh(s)": [2.03, 2.12], "C6–Rh(s)": [2.13], "C8–Rh(s)": [2.15, 2.32], "C10–Rh(s)": [2.35], "C12–Rh(s)": [2.4], "C14–Rh(s)": [2.12], "O16–Rh(s)": [2.03, 2.12]}, "own_bonds_Å": {"C1–C2": 1.41, "C2–C3": 1.52, "C3–C6": 1.53, "C6–C8": 1.44, "C8–C10": 1.47, "C10–C12": 1.44, "C1–C14": 1.45, "C12–C14": 1.44, "H9–O16": 1.25}, "bader_charge_e": -1.12, "bader_charges_e": {"C1": -0.2, "C2": -0.18, "C3": 0.06, "C6": -0.07, "C8": -0.3, "C10": -0.07, "C12": -0.07, "C14": -0.07, "O16": -0.88}, "work_function_eV": {"clean": 5.37, "with_it": 4.56}, "d_band_centre_of_the_bonded_atoms_when_clean_eV": -1.69, "largest_move_of_a_slab_atom_Å": 0.15, "wavenumbers_cm-1": "1628i 116 145 172 218 229 249 280 305 328 364 386 405 425 470 495 572 594 673 711 774 793 802 823 865 880 918 987 999 1055 1118 1172 1202 1207 1263 1303 1321 1343 1365 1371 1401 1404 2918 2924 2976 2998 3028 3041", "structure_Å": "C1 0.00 0.00 1.49; C2 -1.41 -0.06 1.55; C3 -2.16 0.51 2.75; H4 -3.03 -0.11 3.02; H5 -1.51 0.63 3.63; C6 -2.64 1.82 2.14; H7 -3.72 2.04 2.23; C8 -1.80 2.94 1.82; H9 -2.74 4.04 1.93; C10 -0.38 3.22 2.09; H11 -0.22 4.21 2.56; C12 0.73 2.33 2.28; H13 1.62 2.84 2.67; C14 0.92 0.91 2.15; H15 1.88 0.52 2.50; O16 -3.48 4.88 1.39; Rh(s) 0.67 -1.36 0.11; Rh(s) 0.79 1.36 0.08; Rh(s) -2.05 -1.32 0.10; Rh(s) -2.07 1.37 0.14; Rh(s) -2.03 4.12 0.04; Rh(s) 0.63 4.03 0.13; Rh(s) -4.78 4.07 0.05"}}, "run_times": ["a search for a fragment's poses with the learned potential PET-MAD (95 atoms): 936 s on 16 vCPUs (AMD EPYC).", "a search for a step's saddles with the learned potential PET-MAD (96 atoms): 3,142 s on 16 vCPUs (Intel Xeon).", "rev-vdW-DF2 search for a saddle and its ends in our DFT code, with the learned potential PET-MAD choosing the steps, 2 runs (96 atoms): 991 to 3,569 s each on 16 vCPUs (AMD EPYC, Intel Xeon).", "rev-vdW-DF2 relaxation of a slab in our DFT code (80 atoms): 67 s on 16 vCPUs (Intel Xeon).", "rev-vdW-DF2 single point on a slab in our DFT code, with a search for lower electronic states, 3 runs (80 to 96 atoms): 36 to 509 s each on 16 vCPUs (AMD EPYC).", "r²SCAN+rVV10 single point on a slab in our DFT code, with a search for lower electronic states, 2 runs (80 to 96 atoms): 157 to 186 s each on 16 vCPUs (AMD EPYC).", "optB88-vdW single point on a slab in our DFT code, with a search for lower electronic states, 2 runs (80 to 96 atoms): 129 to 298 s each on 16 vCPUs (Intel Xeon).", "RPBE single point on a slab in our DFT code, with a search for lower electronic states, 2 runs (80 to 96 atoms): 80 to 153 s each on 16 vCPUs (Intel Xeon).", "searches for saddles and their ends with a learned potential, and not DFT (96 atoms): 17 s on one shared H100.", "rev-vdW-DF2 force constants of an adsorbate by finite differences in our DFT code, 3 runs (96 atoms): 1,102 to 1,517 s each on 16 vCPUs (Intel Xeon)."]}